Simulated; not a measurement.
{"formula": "Rb2LiYbF6", "space_group": "Fm-3m", "property": "magnetic ground state among collinear orders", "method": {"name": "r²SCAN", "program": "dft", "known_error": "On compounds of Ce, Yb and the actinides in our tests, it told rightly whether a magnet has a net moment or is an antiferromagnet in 29 of 41, and gave moments to 30 of 43 that have no magnetic order. Its competing phases and elements may have used any of our builds. Put on one zero, their energies agreed within 0.13 meV per atom in nine of ten, but about one magnetic run in fifty ended in another state."}, "notes": ["The moments are spins alone, and a site's is that within a sphere whose radius is about 0.4 of its atom's shortest bond.", "The values with spin–orbit coupling rest on a further run, with no atom moved and the spins started along c. All the others leave it out.", "r²SCAN binds trivalent Yb too weakly, by about 0.6 eV for each Yb atom beyond its usual error, and divalent YbCl₂ by 0.4, in our tests against measurement. It also puts Yb's filled 4f levels too high, which narrows the gap of a compound of divalent Yb or closes it.", "Beside the open 4f shell of trivalent Ce, Eu or Yb, the gap in r²SCAN usually opens at the 4f levels, and was 4 to 8 times too narrow in our tests on five oxides.", "With spin–orbit coupling a gap in r²SCAN is usually too narrow, so it needn't be nearer the real one than the gap without."], "caution": "Some of these results are doubtful; see the notes after them.", "values": {"magnetic_order": "ferromagnetic", "kind_of_order_is_decided_in_this_method": false, "net_moment_μB_per_formula_unit": 1.0, "magnetisation_T": 0.077, "site_moments_μB": {"Yb": 0.96}, "with_spin_orbit": {"sizes_of_spin_moments_μB": {"Yb": 0.88}, "net_spin_moment_μB_per_formula_unit": 0.92}, "without_it_on_the_same_k_points": {"sizes_of_spin_moments_μB": {"Yb": 0.96}, "net_spin_moment_μB_per_formula_unit": 1.0}}, "structure": {"cell": {"a": 8.477}, "sites": [["Rb", "8c", 0.25, 0.25, 0.25], ["Li", "4a", 0, 0, 0], ["Yb", "4b", 0.5, 0.5, 0.5], ["F", "24e", 0.2479, 0, 0]], "relaxed_in": "r²SCAN", "starting_structure": "a guess, made by putting other elements into another crystal's structure, and relaxing or resizing it with learned potentials"}, "ground_state": {"method": "r²SCAN", "program": "dft", "energy_above_hull_meV_per_atom": 2}, "notes_on_the_results": {"notes": ["The lowest orders that were compared lie within 1 meV per magnetic atom of each other, so in this method the crystal would order only below about 10 K, if at all, unless other pairs of spins couple more strongly.", "The magnetic order is undecided, since the lowest states are too close to rank with confidence. One of them has opposed spins and no net moment, and the values are for another.", "This is the lowest state found from 12 collinear starts. With the two compared states relaxed and with the full k-points, the best other state, in which the share of Yb–Yb pairs that are opposed is all at 5.98 Å, lies within 0.1 meV per Yb of it.", "Parallel spins gain 526 meV per Yb on leaving the crystal's symmetry, under which the electrons share a degenerate level's orbitals equally. That comes from filling some of those orbitals rather than others, together with the distortion, and mostly from the filling if the atoms hardly move.", "Spin–orbit coupling, which the search of orders leaves out, splits an f shell's levels by itself, so the real crystal may gain nothing by distorting.", "A distortion to a lower symmetry strains the crystal by up to 0.4%, which is averaged out in the structure that is given."]}}